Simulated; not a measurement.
{"formula": "Ba2Ni5Ge4", "space_group": "C2/m", "property": "Bader charges", "method": {"name": "r²SCAN, with Bader's analysis of the density", "program": "our DFT code", "known_error": "In our tests on over 100 crystals, our DFT code's and VASP's mean charges of an element differed by 0.01 e in the median, and by about 0.3 e at most, in perchlorates, where our DFT code's match a calculation with all the electrons."}, "notes": ["Sites are numbered by element in the order of the structure's list, and are given only where an element's atoms differ by 0.05 e or more.", "A Bader charge is not an oxidation state: in a salt it's usually smaller, and in an alloy it also counts how the atoms share the space.", "Our own script averages the atoms' charges, and gives any maximum of the density on a bond between two like atoms of a non-metal or metalloid to those atoms.", "Electrons between the atoms, as in an electride, count as an atom's unless the density has a maximum there."], "caution": "The crystal's structure or ground state is in some doubt; see the notes after the results.", "structure": {"cell": {"a": 12.461, "b": 4.019, "c": 9.578, "beta": 118.68}, "sites": [["Ba", "4i", 0.3244, 0, 0.3568], ["Ni", "2a", 0, 0, 0], ["Ni", "4i", 0.1639, 0, 0.9255], ["Ni", "4i", 0.4651, 0, 0.8078], ["Ge", "4i", 0.0323, 0, 0.3022], ["Ge", "4i", 0.3562, 0, 0.9485]], "relaxed_in": "r²SCAN", "starting_structure": "a calculated one from the Materials Project"}, "values": {"mean_charges_e": {"Ba": 1.25, "Ni": -0.23, "Ge": -0.34}, "charges_of_unlike_sites_e": {"Ni1": 0.0, "Ni2": -0.22, "Ni3": -0.35, "Ge1": -0.58, "Ge2": -0.11}, "mean_basin_volumes_Å3": {"Ba": 27.5, "Ni": 14.2, "Ge": 21.1}}, "ground_state": {"method": "r²SCAN", "program": "our DFT code", "energy_above_hull_meV_per_atom": 2, "magnetic_order": "none"}, "notes_on_the_results": {"notes": ["The remaining notes are on the crystal's structure and ground state.", "Learned potentials relaxed some other structures of this formula and put them higher, and DFT didn't calculate them, so one may still be lower."]}, "run_times": {"this_property": ["Our DFT code, r²SCAN single point with Bader charges (11 atoms, 432 k-points): 18 s on 16 vCPUs (AMD EPYC)."]}}